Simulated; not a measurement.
{"formula": "SrFe4As12", "space_group": "Im-3", "property": "electric field gradients and quadrupole couplings", "method": {"name": "r²SCAN", "program": "dft", "known_error": "In our tests on 74 crystals, none a known magnet or with a U, 83 quadrupole couplings lay typically 10% from the measured ones, but small ones can be far off, and in four salts with nearly degenerate d orbitals Fe's Mössbauer splittings were mostly 1.6 to 3 times too large."}, "notes": ["The gradients are for atoms at rest. Vzz is the tensor's principal value of largest size. A coupling is the size of eQVzz/h, for the isotope's tabulated quadrupole moment Q (Stone, IAEA, INDC(NDS)-0833, 2021).", "The remaining notes are on the crystal's structure and ground state.", "r²SCAN puts the magnetic metals Cr, Fe and Co too low in energy beside many of their compounds, so one that has been made can seem unstable, most of all where that element is among its competing phases.", "r²SCAN can give a metal moments that are too large, or that the real one lacks, and can choose the wrong order."], "caution": "Some of these results are doubtful; see the notes after them.", "structure": {"cell": {"a": 8.343}, "sites": [["Sr", "2a", 0, 0, 0], ["Fe", "8c", 0.25, 0.25, 0.25], ["As", "24g", 0, 0.1537, 0.3462]], "relaxed_in": "r²SCAN", "starting_structure": "a calculated one from the Alexandria database"}, "values": {"sites": {"Sr": {"Vzz_1e21_V_per_m2": 0.48, "asymmetry": 0.98, "isotope": "87Sr", "quadrupole_coupling_size_MHz": 3.52, "highest_NQR_line_MHz": 0.537}, "Fe": {"Vzz_1e21_V_per_m2": -7.29, "asymmetry": 0.75}, "As": {"Vzz_1e21_V_per_m2": -18.5, "asymmetry": 0.4, "isotope": "75As", "quadrupole_coupling_size_MHz": 139, "highest_NQR_line_MHz": 71.3}}}, "ground_state": {"method": "r²SCAN", "program": "dft", "energy_above_hull_meV_per_atom": 7, "magnetic_order": "antiferromagnetic", "kind_of_order_is_decided_in_this_method": false}, "notes_on_the_results": {"notes": ["By Löwdin's projections, As's p orbital along the axis of Vzz holds 1.28 electrons, and the two across it 1.05 each on average. These counts move charge from anions to cations, so they compare only between sites with like neighbours, and to about 0.03 electron. In our tests such counts followed large changes of a gradient, but not always those of about 10%.", "At Sr and Fe, a coarser mesh of k-points may change the gradient by up to a quarter, or by 0.04 × 10²¹ V/m² where it is small.", "The gradients are those of the magnetic state, whose order, uneven filling of the orbitals or slight distortion can give a site a gradient or an asymmetry that the structure's symmetry forbids. Where it makes a site's atoms differ, the largest is given. Vzz runs from −18.5 to −12.0 at As and from −7.29 to −0.42 at Fe. An NQR line leaves out the hyperfine field of that order, which would split it.", "Where the asymmetry is near 1, Vzz's sign and axis say little.", "The remaining notes are on the crystal's structure and ground state.", "The magnetic order is undecided, since a last start reached a state below the one that is given, and no other orders were tried there.", "Relaxed from the opposed order's symmetrised structure and larger moments, the crystal reaches a state with parallel spins that lies 3.3 meV per magnetic atom below the state that is given. So it would distort, and the values are the undistorted crystal's.", "In its magnetic order, a distortion strains the crystal by up to 0.3% and shifts atoms by up to 0.04 Å, which is averaged out in the structure that is given."]}, "run_times": {"this_property": ["r²SCAN single point with electric field gradients, 2 runs (34 atoms, spin-polarised): 7.7 min (96 k-points) and 27 min (180 k-points) on 32 vCPUs.", "r²SCAN single point (34 atoms, 144 k-points, spin-polarised): 12 min on 32 vCPUs (Intel Xeon).", "Together these used 25 vCPU-hours."]}}